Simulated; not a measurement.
{"formula": "SrNbV2O8", "space_group": "P-3m1", "property": "a calculation that gave no result", "of": {"calculation": "magnetocrystalline anisotropy", "settings": {"functional": "r2SCAN", "self-consistent": false}}, "method": {"name": "magnetocrystalline anisotropy, for the crystal as relaxed in r²SCAN+U (U = 1 eV on V)", "program": "dft"}, "notes": ["The remaining notes are on the crystal's structure and ground state.", "r²SCAN+U can choose the wrong magnetic order, or give one to a crystal that really has none."], "caution": "The crystal's structure or ground state is in some doubt; see the notes after the results.", "structure": {"cell": {"a": 5.565, "c": 6.794}, "sites": [["Sr", "1a", 0, 0, 0], ["Nb", "1b", 0, 0, 0.5], ["V", "2d", "1/3", "2/3", 0.2338], ["O", "2d", "1/3", "2/3", 0.9923], ["O", "6i", 0.1612, 0.8388, 0.318]], "relaxed_in": "r²SCAN+U (U = 1 eV on V)", "starting_structure": "a calculated one from the Alexandria database"}, "ground_state": {"method": "r²SCAN+U", "program": "dft", "energy_above_hull_meV_per_atom": 91, "magnetic_order": "ferromagnetic", "kind_of_order_is_decided_in_this_method": false}, "notes_on_the_results": {"notes": ["The anisotropy is not settled, since the spins' response to spin–orbit coupling could not be solved.", "The remaining notes are on the crystal's structure and ground state.", "The magnetic order is undecided, since the lowest states are too close to rank with confidence.", "The Nb and V ions lie on a symmetry axis and, by a rough count from the net moment, may have their d level partly filled, and no run started from a Jahn–Teller distortion that alternates from ion to ion. So r²SCAN+U could have missed a gap that needs such a distortion, or an order of the orbitals or charges.", "The ground state's Fermi level lies about 0.6 eV above a gap of about 2.5 eV, with 1 electron between them for every 12 atoms.", "The crystal comes out as a metal with its U, which suits insulators: a U favours moments, and an order of charges or orbitals that would open a gap can be missed."]}, "run_times": {"this_calculation": ["r²SCAN single point with force-theorem magnetic anisotropy, stopped by an error (12 atoms, 288 k-points, spin-polarised): 27 s on 16 vCPUs (AMD EPYC)."]}}